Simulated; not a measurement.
{"formula": "La5MnOs3O16", "space_group": "P-1", "property": "surface energy and band edges", "of": {"face": "(1 1 2)", "termination": "half a plane of O, with O at 0.35 Å beneath it as cut"}, "method": {"name": "r²SCAN+U (U = 1.7 eV on Mn) on a slab", "program": "dft"}, "notes": ["The cut leaves half of one plane on each side, and a face that ends in a whole plane can have very different values.", "The cut breaks 20.2 La–O (2.41 to 3.15 Å), 1.8 Mn–O (2.16 Å) and 1.8 Os–O (2.00 Å) bonds per nm², besides 1.8 La–O (3.23 Å) contacts, for the two new faces together.", "With a U, the d or f electrons at a face may have several states, and no other was sought.", "The slab is bare and stoichiometric. A learned potential (PET-OMat) chose its cut and starting positions, from which r²SCAN+U relaxed it, with its middle held.", "The values leave out spin–orbit coupling.", "The remaining notes are on the crystal's structure and ground state.", "With spin–orbit coupling a gap in r²SCAN+U is usually too narrow, so it needn't be nearer the real one than the gap without.", "The magnetic orders were compared without spin–orbit coupling, which is strong on Os, and can change which is lowest.", "r²SCAN+U can choose the wrong magnetic order, or give one to a crystal that really has none."], "caution": "Some of these results are doubtful; see the notes after them.", "structure": {"cell": {"a": 5.665, "b": 5.672, "c": 10.17, "alpha": 93.97, "beta": 93.65, "gamma": 90.82}, "sites": [["La", "1a", 0, 0, 0], ["La", "2i", 0.0312, 0.5043, 0.7078], ["La", "2i", 0.4911, 0.972, 0.296], ["Mn", "1h", 0.5, 0.5, 0.5], ["Os", "1b", 0, 0, 0.5], ["Os", "2i", 0.4476, 0.4462, 0.1074], ["O", "2i", 0.0771, 0.0763, 0.6877], ["O", "2i", 0.1782, 0.2912, 0.4665], ["O", "2i", 0.2137, 0.6897, 0.1309], ["O", "2i", 0.2303, 0.2234, 0.1751], ["O", "2i", 0.2962, 0.8179, 0.4953], ["O", "2i", 0.3014, 0.779, 0.8688], ["O", "2i", 0.3165, 0.3087, 0.9317], ["O", "2i", 0.4607, 0.4604, 0.7032]], "relaxed_in": "r²SCAN+U (U = 1.7 eV on Mn)", "starting_structure": "a calculated one from the Materials Project", "slab": {"atoms": 300, "thickness_A": 17.9, "surface_cell": {"a": 8.07, "b": 26.99, "gamma": 90.2}}}, "values": {"surface_energy_J_per_m2": null, "ionisation_energy_eV": null, "electron_affinity_eV": null}, "ground_state": {"method": "r²SCAN+U", "program": "dft", "energy_above_hull_meV_per_atom": 0, "magnetic_order": "antiferromagnetic"}, "notes_on_the_results": {"notes": ["Those differ slightly, which adds to the error of any difference between the runs, and can by itself fail a check.", "The slab, or the cell that it's set against, may not have kept the crystal's state of spins and orbitals. So its figures are unreliable, and none is given as a value.", "The remaining notes are on the crystal's structure and ground state.", "The ground state's band edges weren't searched for again with spin–orbit coupling, so its gap with that may be too wide.", "The crystal has moments on Os, which has no U, and in our tests on such compounds the gap in r²SCAN+U was typically a third of HSE06's."], "on_the_method": {"known_error": "None applies, since it gives no value."}}, "run_times": {"this_property": ["The learned potential PET-OMat, first guess at the structure, which DFT may not use (50 atoms): 13 s on 4 vCPUs (Intel Xeon).", "The learned potential PET-OMat, screening and relaxations of candidate slabs, 6 runs: from 10 s (at most 96 atoms) to 27 min (at most 200 atoms, 12 faces) on 16 vCPUs, summing to 47 min.", "r²SCAN+U relaxation in a fixed cell, 4 runs (spin-polarised, cell with vacuum): from 8.8 min (200 atoms, 3 k-points, 10 steps) to 39 min (200 atoms, 3 k-points, 21 steps) on 16 vCPUs, summing to 72 min.", "r²SCAN+U relaxation in a fixed cell, 2 runs (300 atoms, 3 k-points, spin-polarised, cell with vacuum): 6.0 min (6 steps) and 24 min (15 steps) on 32 vCPUs (AMD EPYC).", "r²SCAN+U single point, 13 runs (spin-polarised): from 55 s (50 atoms, 50 k-points) to 13 min (150 atoms, 10 k-points, cell with vacuum) on 16 vCPUs, summing to 89 min.", "r²SCAN+U single point, 5 runs (spin-polarised, cell with vacuum): from 10 min (300 atoms, 8 k-points) to 23 min (150 atoms, 30 k-points) on 32 vCPUs, summing to 79 min.", "r²SCAN+U single point with band energies, 2 runs (300 atoms, 8 k-points, bands at 11 k-points, spin-polarised, cell with vacuum): 20 to 31 min each on 32 vCPUs.", "r²SCAN+U single point with band energies, 3 runs (spin-polarised): from 40 s (50 atoms, 12 k-points, bands at 1 k-point) to 30 min (150 atoms, 10 k-points, bands at 14 k-points, cell with vacuum) on 16 vCPUs, summing to 31 min.", "r²SCAN+U single point (100 atoms, 25 k-points, spin-polarised, cell with vacuum): 20 min on 32 vCPUs (AMD EPYC).", "r²SCAN+U single point, out of memory (100 atoms, 100 k-points, spin-polarised, cell with vacuum): 71 s on 32 vCPUs (Intel Xeon).", "HSE06 single point with band energies (50 atoms, 12 k-points, bands at 6 k-points, spin-polarised): 96 s on 32 vCPUs (AMD EPYC).", "HSE06 single point (100 atoms, 3 k-points, spin-polarised, cell with vacuum): 14 min on 32 vCPUs (Intel Xeon).", "Together these used 169 vCPU-hours.", "These runs were for 6 cuts of its faces together."]}}